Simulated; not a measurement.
{"formula": "InTe", "space_group": "Fm-3m", "property": "phonon spectrum", "method": {"name": "harmonic phonons by finite displacements in r²SCAN+rVV10", "program": "The DFT code for the forces and phonopy 4.13 for the interpolation, with our own scripts for the force constants and sums", "known_error": "In our tests on crystals that r²SCAN makes metals without moments, the entropy at 298 K was typically 2% from the measured one and at worst 13% too low (13 crystals), the highest optical frequency at Γ, without any longitudinal shift, typically 4% and at worst 14% (14), and the zone's boundary wasn't tested."}, "notes": ["The force constants are from frozen waves at 8 distinct wavevectors, on a superlattice that is at least 17 Å across.", "The electrons are smeared by 0.15 eV, which weakens any anomaly that comes from the Fermi surface.", "The sums over the modes are given whether or not the crystal survives to each temperature, and leave out anharmonicity, thermal expansion and the electrons' part.", "The k-points can move a metal's low modes far: in our tests a denser mesh raised one by half in one metal, and made a large imaginary one real in another.", "An instability that the Fermi surface causes between the calculated wavevectors could be missed, as could a weak one to a uniform strain.", "The Debye temperature is that of a Debye spectrum with the same mean frequency, and can lie far from the usual one, which rests on the sound waves.", "The dispersion's lines are in the reciprocal axes of the conventional cell, and run from Γ up to the wave that doubles the primitive cell. A point with * is interpolated, which is least sure for the lowest branches, and can make a real mode imaginary.", "The values leave out spin–orbit coupling.", "The remaining notes are on the crystal's structure and ground state.", "The measured crystal that matches it was made under high pressure, and may be only metastable at normal pressure.", "A real form can lie above another if it is made at high pressure or temperature. DFT can also misrank two forms, as r²SCAN puts rutile above anatase, and hcp Co above bcc."], "caution": "The crystal's structure or ground state is in some doubt; see the notes after the results.", "values": {"has_imaginary_modes": false, "highest_frequency_cm-1": 121, "optical_frequencies_at_gamma_cm-1": [87, 87, 87], "frequencies_at_zone_boundary_cm-1": {"X": [35, 35, 51, 100, 100, 120], "L": [82, 82, 84, 92, 92, 121]}, "dispersion_cm-1": {"(ζ, 0, 0)": {"ζ = 0": [0, 0, 0, 87, 87, 87], "ζ = 1/4*": [15, 15, 50, 85, 85, 97], "ζ = 1/2": [32, 32, 92, 93, 93, 102], "ζ = 3/4*": [36, 36, 74, 101, 101, 116], "ζ = 1": [35, 35, 51, 100, 100, 120]}, "(ζ, ζ, 0)": {"ζ = 0": [0, 0, 0, 87, 87, 87], "ζ = 1/4*": [25, 43, 53, 85, 93, 100], "ζ = 1/2": [45, 81, 88, 96, 103, 108], "ζ = 3/4*": [44, 57, 71, 102, 104, 114], "ζ = 1": [35, 35, 51, 100, 100, 120]}, "(ζ, ζ, ζ)": {"ζ = 0": [0, 0, 0, 87, 87, 87], "ζ = 1/8*": [22, 22, 31, 85, 91, 91], "ζ = 1/4": [45, 45, 52, 95, 98, 98], "ζ = 3/8*": [68, 68, 73, 98, 98, 114], "ζ = 1/2": [82, 82, 84, 92, 92, 121]}}, "density_of_states": {"bin_width_cm-1": 10, "percent_of_modes": [0, 1, 1, 4, 11, 9, 8, 7, 11, 18, 21, 10, 0]}, "mean_frequency_cm-1": 82, "mean_frequency_by_element_cm-1": {"In": 80, "Te": 84}, "debye_temperature_of_the_mean_frequency_K": 157, "widest_gap_cm-1": 0, "zero_point_energy_meV_per_atom": 15.2, "vibrational_free_energy_meV_per_atom": {"50 K": 13, "100 K": 4, "200 K": -30, "298 K": -76, "600 K": -262, "1000 K": -568}, "vibrational_entropy_J_per_K_mol_atoms": {"50 K": 10.4, "100 K": 23.9, "200 K": 40.0, "298 K": 49.8, "600 K": 67.1, "1000 K": 79.8}, "isochoric_heat_capacity_J_per_K_mol_atoms": {"50 K": 15.9, "100 K": 22.1, "200 K": 24.2, "298 K": 24.6, "600 K": 24.9, "1000 K": 24.9}, "isochoric_specific_heat_at_298_K_J_per_g_K": 0.203, "mean_on_site_force_constant_N_per_m": {"In": 48, "Te": 57}, "rms_displacement_along_one_axis_at_298_K_Å": {"In": 0.131, "Te": 0.121}, "rms_displacement_along_one_axis_at_0_K_Å": {"In": 0.046, "Te": 0.043}}, "measured": ["Measured on InTe (I4/mcm): Debye temperature 169 K (single crystal, calorimetric, T^3 term of the specific heat).", "Measured on InTe (I4/mcm): heat capacity 50.68 J/(mol K) (298.15 K, adiabatic calorimetry).", "Measured on InTe (I4/mcm): heat capacity 50.68 J/(mol K), or 25.34 J/(K·mol of atoms) (298.15 K, adiabatic calorimetry).", "Measured on InTe (I4/mcm): standard entropy 105.7 J/(mol K) (298 K).", "Measured on InTe (I4/mcm): standard entropy 25.26 cal/(mol K) (298 K)."], "structure": {"cell": {"a": 6.19}, "sites": [["In", "4a", 0, 0, 0], ["Te", "4b", 0.5, 0.5, 0.5]], "relaxed_in": "r²SCAN+rVV10", "starting_structure": "a measured one from the Crystallography Open Database"}, "ground_state": {"method": "r²SCAN+rVV10", "program": "dft", "energy_above_hull_meV_per_atom": 48, "magnetic_order": "none"}, "notes_on_the_results": {"notes": ["The zone's boundary is listed only where a wave doubles the cell. The softest mode there has 60% of its kinetic energy on In and 40% on Te, and moves the atoms mostly across the wavevector. In moves furthest.", "The spectrum has no gap wider than 6 cm⁻¹.", "The remaining notes are on the crystal's structure and ground state.", "The crystal lies 48 meV per atom above another structure of this formula, one built by analogy with a form of InSe, in space group R3m."]}, "run_times": {"this_property": ["r²SCAN+rVV10 single point (2 atoms, 16×16×16 k-mesh): 11 s on 4 vCPUs (Intel Xeon).", "r²SCAN+rVV10 single point, 11 runs: from 16 s (4 atoms, 2,048 k-points) to 4.2 min (8 atoms, 1,024 k-points) on 16 vCPUs, summing to 17 min.", "phonopy, phonon spectrum and thermal properties from given force constants (2 atoms): 2 s on 4 vCPUs (AMD EPYC).", "phonopy, phonon density of states from given force constants (2 atoms): 2 s on 4 vCPUs (AMD EPYC).", "phonopy, phonon dispersion from given force constants (2 atoms): 1 s on 4 vCPUs (AMD EPYC).", "Together these used 4.5 vCPU-hours."]}}